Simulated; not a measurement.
{"formula": "Ba2IrPd3Sb4", "space_group": "P-4m2", "property": "plasma frequency and Fermi velocity", "method": {"name": "r²SCAN", "program": "The DFT code and BoltzTraP2 26.3.1", "known_error": "In our tests on 28 metals, its plasma frequencies missed the measured ones by 13% in the median and were mostly too high, most of all in the magnets Fe and FeSn, at 1.7 and 2.6 times the measured."}, "notes": ["BoltzTraP2 interpolated the bands from 550 irreducible k-points. The sums over the Fermi surface are at 300 K, without spin–orbit coupling. The plasma frequency is Drude's, unscreened. All electrons are taken to have one mean free path λ, which isn't calculated. Correlations that make electrons heavier are left out."], "structure": {"cell": {"a": 4.751, "c": 10.766}, "sites": [["Ba", "2g", 0, 0.5, 0.2468], ["Ir", "1a", 0, 0, 0], ["Pd", "1b", 0.5, 0.5, 0], ["Pd", "2g", 0, 0.5, 0.6264], ["Sb", "1c", 0.5, 0.5, 0.5], ["Sb", "1d", 0, 0, 0.5], ["Sb", "2g", 0, 0.5, 0.8824]], "relaxed_in": "r²SCAN", "starting_structure": "a calculated one from the Alexandria database"}, "values": {"plasma_frequency_eV": 3.7, "rms_fermi_velocity_1e5_m_per_s": 4.7, "resistivity_times_mean_free_path_1e-16_ohm_m2": 18.4, "lowest_plasma_frequency_eV": 1.29, "highest_plasma_frequency_eV": 4.44, "resistivity_times_mean_free_path_along_best_axis_1e-16_ohm_m2": 13.0, "resistivity_times_mean_free_path_along_worst_axis_1e-16_ohm_m2": 108}, "ground_state": {"method": "r²SCAN", "program": "dft", "energy_above_hull_meV_per_atom": 42, "magnetic_order": "none"}, "notes_on_the_results": {"notes": ["The plasma frequency is 4.44 eV in the ab plane and 1.29 along c, with a root mean square of 3.70. On their own k-mesh, these sums have 0.58 states per eV and atom at the Fermi level.", "The resistivity times λ is 13.0 × 10⁻¹⁶ Ω m² in the ab plane and 108 along c, with a harmonic mean of 18.4."]}, "run_times": {"this_property": ["r²SCAN single point with band energies (10 atoms, 192 k-points, bands at 40 k-points): 23 s on 4 vCPUs (AMD EPYC).", "r²SCAN single point with band energies, 6 runs (10 atoms, 192 k-points): from 16 s (bands at 93 k-points) to 40 s (bands at 320 k-points) on 16 vCPUs, summing to 3.1 min.", "BoltzTraP2, band interpolation and Boltzmann transport, 4 runs (10 atoms, 6 bands): from 3 s (40 irreducible k-points) to 6 s (550 irreducible k-points) on 4 vCPUs (AMD EPYC), summing to 16 s.", "Together these used 52 vCPU-minutes."]}}